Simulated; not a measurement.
{"formula": "SrNi2Rh3", "space_group": "P6/mmm", "property": "magnetic moments under pressure", "method": {"name": "r²SCAN, from cells of slightly less and more volume with the shape and atoms relaxed, at 0 K", "program": "dft", "known_error": "In our tests of r²SCAN on three strongly magnetic metals, the net moment's fall with pressure was within 12% of the measured one in two of them, but three times too small in YFe₂, and in 29 crystals whose d ln m/d ln V was 1 or more, another meta-GGA found no magnetic order in half, and typically differed by a factor of two in the rest."}, "caution": "The crystal's structure or ground state is in some doubt; see the notes after the results.", "values": {"log_moment_slope_with_log_volume": null, "hydrostatic_bulk_modulus_GPa": 147}, "structure": {"cell": {"a": 5.289, "c": 3.977}, "sites": [["Sr", "1a", 0, 0, 0], ["Ni", "2c", "1/3", "2/3", 0], ["Rh", "3g", 0.5, 0, 0.5]], "relaxed_in": "r²SCAN", "starting_structure": "a calculated one from the Alexandria database"}, "ground_state": {"method": "r²SCAN", "program": "dft", "energy_above_hull_meV_per_atom": 58, "magnetic_order": "antiferromagnetic", "kind_of_order_is_decided_in_this_method": false}, "notes_on_the_results": {"notes": ["With 2% less and more volume (steps of 0.02 in ln V), and the shape and atoms relaxed, in the same magnetic order, the pressure changes by +3.10 and −2.79 GPa, which is a bulk modulus of 147 GPa. Each 1% of volume changes a by 0.37% and c by 0.27%.", "The moments are lost when squeezed, so no slope is given. From the squeezed cell to the stretched one, the integral of the spin density's size is 0.000, 0.112 and 0.161 μB per atom.", "The remaining notes are on the crystal's structure and ground state.", "The magnetic order is undecided, since the lowest states are too close to rank with confidence. DFT often gives a metal weak moments that the real one lacks, so this one's may not be real."]}, "run_times": {"this_property": ["r²SCAN relaxation in a fixed cell, 6 runs (6 atoms, 1,300 k-points, spin-polarised, 1 step): 12 to 25 s each on 16 vCPUs (AMD EPYC), summing to 1.8 min."]}}